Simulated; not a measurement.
{"formula": "Ba6Ru2ON6", "space_group": "R-3", "property": "electronic permittivity and Born charges", "method": {"name": "HSE06 perturbation theory, with the ions held, on the structure from r²SCAN, in its magnetic order", "program": "dft", "known_error": "In our tests of HSE06 on 15 magnetic insulators, beside four in which it gave no value or didn't finish, the electronic permittivity was typically 6% from the measured one, and no crystal's mean error was much over 10%, except in two compounds of Eu, whose values were 20 and 51% too high, but no tested crystal had a moment on a 4d or 5d metal."}, "notes": ["HSE06, or a U, can also open a gap in a crystal that is really a metal, and an insulator's response then doesn't apply to it.", "The indices and the reflectance, at normal incidence, hold well below the gap and above the vibrations, and the polarisability is by Clausius and Mossotti's relation. A single permittivity is a mean over directions, and the single index and the reflectance follow from the mean electronic permittivity. The principal indices are listed lowest first, and the birefringence is their spread.", "Tensors have x along a and y in the plane of a and b, and a Born tensor is that of the atom at its site's listed position, with a row for each direction of the field.", "The structure's stability wasn't tested in HSE06.", "The remaining notes are on the crystal's structure and ground state.", "r²SCAN can give a metal moments that are too large, or that the real one lacks, and can choose the wrong order."], "caution": "Some of these results are doubtful; see the notes after them.", "values": {"electronic_permittivity": 7.37, "refractive_index": 2.71, "principal_refractive_indices": [2.492, 2.819, 2.819], "birefringence": 0.327, "reflectance_below_the_gap": 0.213, "electronic_polarisability_Å3_per_formula_unit": 52.4, "electronic_permittivity_tensor": [[7.94, 0, 0], [0, 7.94, 0], [0, 0, 6.21]], "born_charges_e": [{"site": "Ba", "mean": 2.81, "tensor": [[2.29, -0.66, 0.26], [-0.65, 3.45, 0.03], [0.45, 0.14, 2.69]]}, {"site": "Ru", "mean": -0.52, "tensor": [[0.78, -0.64, 0], [0.64, 0.78, 0], [0, 0, -3.11]]}, {"site": "O", "mean": -2.51, "tensor": [[-2.56, 0.04, 0], [-0.04, -2.56, 0], [0, 0, -2.42]]}, {"site": "N", "mean": -2.22, "tensor": [[-2.29, 1.28, 0.27], [0.86, -3.12, -0.23], [0.29, -0.25, -1.25]]}]}, "structure": {"cell": {"a": 8.046, "c": 17.295}, "sites": [["Ba", "18f", 0.016, 0.4289, 0.7478], ["Ru", "6c", 0, 0, 0.2492], ["O", "3a", 0, 0, 0], ["N", "18f", 0.0088, 0.2301, 0.2478]], "relaxed_in": "r²SCAN", "starting_structure": "a calculated one, made by putting other elements into a structure from the Materials Project or the Crystallography Open Database and relaxing it with the learned potential PET-OMat"}, "ground_state": {"method": "r²SCAN", "program": "dft", "energy_above_hull_meV_per_atom": 0, "magnetic_order": "antiferromagnetic"}, "notes_on_the_results": {"notes": ["The crystal has no gap in r²SCAN, and a separate run found one of 0.72 eV in HSE06.", "Where the gap without exact exchange is narrow or closed, as it is here, HSE06's electronic permittivity can be far off.", "The remaining notes are on the crystal's structure and ground state.", "The ground state's Fermi level lies about 0.2 eV below a gap of about 0.6 eV, with 2 holes between them for every 30 atoms.", "The ground state leaves out spin–orbit coupling, which is strong on Ru, and can change or remove the moments, and with them the order and any gap."]}, "run_times": {"this_property": ["HSE06 single point (30 atoms, 16 k-points, spin-polarised): 84 s on 16 vCPUs (AMD EPYC).", "HSE06 DFPT permittivity and Born charges with their ground state (30 atoms, 16 k-points, further k-points of its own for the field's response, spin-polarised): 9.7 min on 32 vCPUs (AMD EPYC).", "Together these used 5.5 vCPU-hours."]}}